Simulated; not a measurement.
{"defect": "a dangling bond on Ge, backed by two Ge and one Si", "passivant": "H", "place": "0.5 Å into the Si₀.₂₅Ge₀.₇₅ from interface 2, relaxed Si₀.₂₅Ge₀.₇₅(001) under SiO₂", "stack": "SiO₂ on relaxed Si₀.₂₅Ge₀.₇₅(001)", "series": ["one dangling bond's passivants (at H112, a dangling bond on Ge, backed by two Ge and one Si) in a stack of SiO₂ on relaxed Si₀.₂₅Ge₀.₇₅(001), by the passivant", "H on the dangling bonds in a stack of SiO₂ on relaxed Si₀.₂₅Ge₀.₇₅(001)", "H, at the dangling bond that H112 leaves in a stack of SiO₂ on relaxed Si₀.₇₅Ge₀.₂₅(001), and in stacks of the same bonding, by the channel's share of Ge"], "model": "The clean cell has 212 atoms and is 11.2 × 11.2 Å in the plane. It repeats 18 Å of Si₀.₂₅Ge₀.₇₅ and 12 Å of amorphous SiO₂, with no vacuum. In the plane the Si₀.₂₅Ge₀.₇₅ has r²SCAN's lattice constant (a = 5.611 Å). The alloy is ordered, but its atoms that bond to the film's anions are all Si, and those that bear H are Ge. Its band edges are those of a 16-atom cell of another order, which in r²SCAN lay within 0.06 eV (about 10% of the gap) of the mean of six random 64-atom ones. The film is one small, fully bonded network of about 2.2 g/cm³, which stands in for the glass. The channel's atoms with one, two and three bonds to O number 5, 2 and 1 at interface 1, and 4, 3 and 2 at interface 2. The cell has the bonds of a model of SiO₂ on relaxed Si₀.₅Ge₀.₅(001). That is one of 48 networks that were annealed by switching bonds under a model of springs, with four H atoms on chosen sorts of site. The learned potential PET-MAD relaxed the lowest, and r²SCAN chose among eight for a low energy, a clean gap, a small field in the channel and a usual density. The cell was aged until 47 anneals and pushes with PET-MAD proposed nothing that r²SCAN put 0.01 eV lower. r²SCAN then relaxed its atoms and its period. A real interface has many local structures, and this is only one. The alloy's order has two planes of pure Ge and two of half Ge in turn, which a trend with depth will follow.", "method": "Plane-wave PAW DFT in our DFT code, with waves that fade out about a cutoff of 510 eV and end at 561, the one k-point (¼, ¼, ¼) and 0.01 eV of Gaussian smearing. The meta-GGA r²SCAN and the screened hybrid HSE06 each relaxed all the atoms, at a fixed lattice. The learned potential PET-MAD, which knows no charge, relaxed 10 starts of the bare defect and 12 with the passivant, and proposed their forms. Rough neutral single points, and then the relaxed states' orbitals, suggested which charges could be stable with the Fermi level between about -1.6 and 2.5 eV on HSE06's scale below. No charge past ±4 was tried, nor past ±2 in a cell that differs from the clean one only by an O atom or an added H. r²SCAN relaxed the likeliest forms, and any that were built by rule, with the charge +1, 0 or −1 when bare and 0 with the passivant. In each charge that the passivated one held, it also relaxed any new form among the lowest two that another learned potential found from those forms and 32 or more distortions. HSE06 relaxed the lowest of them, and further starts. Each charge's lowest state was then solved again with a free spin and a search for lower electronic states. A charge counts only if it stays at the defect, and its periodic images are removed by this study's own solution of Komsa and Pasquarello's model for layered dielectrics. The single points are only of the charges that HSE06 holds. So small a cell can't show a shallow level. A layer's band edges are calculated apart, in the same functional on a k-mesh, and lined up by the potential at its inner atoms. They are the bulk material's, and lack a thin layer's confinement, though a monolayer's are those of the lone sheet. A crystal's have r²SCAN's shift from spin–orbit coupling, which nothing else has, and a glass's lie in the tails of its bands. No energy has vibrations or temperature.", "known_errors": "Against 10 measured activation energies of H₂'s reaction with dangling bonds and of the H's loss, with zero-point terms, HSE06 was 0.35 eV off on average (16% of their size). That missed our marks, but beat predicting no change between like cases. The others' mean misses were: HISS 0.36 eV (17%), r²SCAN 0.39 eV (18%). At the Si and Ge of a channel, its barriers counted from H₂ in the gas were on average 0.33 eV too low (21%), and its energies to free an H atom 0.48 eV too high (18%). Some of the measured barriers count from H₂ dissolved in the oxide, which could move that first error by 0.1 eV (6%) either way. Those are all in Si, SiGe, SiC or SiO₂, and no other material's, passivant's or step's energy was checked. r²SCAN's anharmonic X–H stretches were on average 2.6% from 12 measured ones, some of them on free surfaces. That failed our check, as it did no better between like cases than predicting no change. Against 10 measured levels of dangling bonds at Si and SiC under SiO₂, HSE06 was 0.58 eV off on average (28% of the gap). That failed our check, as it did no better between like cases than predicting no change. On Si its +1/0 levels were on average 0.31 eV too low (28%), and its 0/−1 levels 0.13 eV too high (12%). On SiC those of a C adatom over a second-layer C, which may not be the measured centre, were 2.01 eV too high (62%). Against 46 measured levels of main-group defects in bulk crystals, placed in the middle of such stacks' channels, HSE06 gave a value for 43, and was 0.13 eV off on average (7% of the gap). That missed our marks, but beat predicting no change between like cases. Against 24 measured levels of transition metals placed likewise, HSE06 was 0.18 eV off on average (13% of the gap). That passed our check. Against 9 measured levels in insulators, which are less surely assigned, HSE06 gave a value for 7, and was 0.54 eV off on average (8% of the insulator's calculated gap), mostly too low. That missed our marks, but beat predicting no change between like cases. Against 36 measured valence offsets at insulators, HSE06 was 0.73 eV off on average (36% of their size), mostly too low. That missed our marks, but beat predicting no change between like cases. HSE06's isotropic hyperfine couplings were a median of 22% from 9 measured ones. That missed our marks, but beat predicting no change between like cases. This stack's HSE06 barrier for electrons from Si₀.₂₅Ge₀.₇₅ into amorphous SiO₂, as a mean over its interfaces, is 0.81 eV (26%) under one laboratory's measurement. A 4×4 k-mesh moved r²SCAN's formation energies of seven defects by up to 0.03 eV (about 1%) in a stack on Si that is 12 Å wide, and a Si vacancy's by 0.18 eV (about 5%) in one of 11 Å. The search for forms had one round unless the method says two, and it can miss a lower one, above all in a glass. After one round, a harder search put some charge over 0.1 eV lower in r²SCAN in 18 of 70 random defects, by 0.55 eV on average (19% of those formation energies) and up to 1.3. After two, a third round did so in 8 of 50 others, by 0.47 eV on average (23% of those formation energies) and up to 1.0. A state with fewer than two unpaired electrons had our DFT code's light search for lower electronic states, and its standard one lowered none of 180 such states. In 139 defects, VASP's r²SCAN levels on the same structures differed by 0.02 eV on average (0.8% of the first layer's HSE06 gap). In 73 cases drawn at random, a wider search from another seed found a passivated form over 0.1 eV lower in r²SCAN for 21, by up to 3.44 eV (74% of its binding energy). In 69 cases, VASP's r²SCAN binding energy on the same structures differed by 0.03 eV on average (0.5%).", "notes": ["The passivated site is the clean stack's own, which was built round this H.", "In each charge the search preferred forms in which the passivant stays as a cap on that atom. One with other bonds can be lower.", "The lone interstitial: In HSE06's charge +1 it brings the new bonds Ge56–H213 and Si64–H213. In HSE06's charge −1 it brings the new bond Si68–H213.", "Bare: At a level outside the gap of Si₀.₂₅Ge₀.₇₅, one of the two charges would in time give its carrier to those bands. It stays at the defect here, since this thin cell's gap is wider or its own atoms hold it.", "With the passivant: No other charge was run, as no form had an orbital at the defect that could take one in that range. This cell can't show a shallow level.", "With the passivant: The defect may have further levels in its own layer's wider gap, since a charge whose orbital lies in the bands of Si₀.₂₅Ge₀.₇₅ can't be kept on it here."], "conventions": "Edges, levels and orbitals count from each functional's own valence edge of Si₀.₂₅Ge₀.₇₅, where that layer comes nearest to the bare defect, though a lone interstitial inside that layer counts from the edge at its own place. A built-in field makes that edge vary with depth, which moves any energy that changes the charge. A binding energy is what it takes to remove the passivant, and a reaction energy is negative where passivation gives energy off. An energy at an edge or at mid-gap has the Fermi level there in Si₀.₂₅Ge₀.₇₅, and each defect in its lowest held charge. Atoms keep their numbers in the clean stack, added ones follow those, and z runs across the layers. Each near atom is at its periodic image nearest the defect, so a bond may cross the cell's edge. An IAO charge is an atom's charge in our DFT code's intrinsic atomic orbitals.", "band_edges_eV": {"HSE06": {"Si₀.₂₅Ge₀.₇₅": {"valence": 0.0, "conduction": 0.83}, "amorphous SiO₂": {"valence": -4.38, "conduction": 3.09}}, "HISS": {"Si₀.₂₅Ge₀.₇₅": {"valence": 0.0, "conduction": 1.11}, "amorphous SiO₂": {"valence": -4.92, "conduction": 3.62}}, "TASK": {"Si₀.₂₅Ge₀.₇₅": {"valence": 0.0, "conduction": 0.82}, "amorphous SiO₂": {"valence": -4.14, "conduction": 4.36}}, "r²SCAN": {"Si₀.₂₅Ge₀.₇₅": {"valence": 0.0, "conduction": 0.48}, "amorphous SiO₂": {"valence": -3.74, "conduction": 2.62}}, "G₀W₀ from HSE06, in the bulk crystal, on HSE06's scale, with no like correction to the defect's levels": {"known_error": "G₀W₀'s edges aren't shown to be better than the hybrids'. It has no vertex terms or vibrations, its gap of Si is 1.41 eV, or 26% over the 1.12 measured at room temperature, and a start from r²SCAN made seven crystals' gaps 6 to 15% narrower.", "Si₀.₂₅Ge₀.₇₅": {"valence": -0.53, "conduction": 0.48}}}, "binding_energy_eV": {"against a free H atom": {"with both in charge 0": {"HSE06": 3.18, "HISS": 3.26, "r²SCAN": 3.2}, "at the valence edge": {"HSE06": 3.18, "HISS": 3.26, "r²SCAN": 3.2}, "at mid-gap": {"HSE06": 3.1, "HISS": 3.26, "r²SCAN": 3.1}, "at the conduction edge": {"HSE06": 2.68, "HISS": 2.78, "r²SCAN": 2.86}}, "against interstitial H, as found at one place 8.6 Å into the Si₀.₂₅Ge₀.₇₅": {"at the valence edge, where HSE06 gives that the charge +1": {"HSE06": 2.06, "r²SCAN": 2.16}, "at mid-gap, where HSE06 gives that the charge −1": {"HSE06": 2.26, "r²SCAN": 2.15}, "at the conduction edge, where HSE06 gives that the charge −1": {"HSE06": 1.43, "r²SCAN": 1.68}}}, "reaction_energy_at_mid-gap_eV": {"exchanging atoms with H₂ molecules": {"HSE06": -0.83, "HISS": -1.0, "r²SCAN": -0.77}}, "effect on the gap of Si₀.₂₅Ge₀.₇₅": {"bare, it has a deep level in the gap; with the passivant, it is neutral across the gap": ["HSE06", "HISS", "r²SCAN"]}, "lowest_held_charges_as_the_Fermi_level_rises_through_that_gap": {"bare": {"HSE06": ["0", "−1"], "HISS": ["0", "−1"], "TASK": ["0", "−1"], "r²SCAN": ["0", "−1"]}, "passivated": {"HSE06": ["0"], "HISS": ["0"], "r²SCAN": ["0"]}}, "charge_transition_levels_eV": {"bare": {"+1/0": {"HSE06": -0.4, "HISS": -0.32, "TASK": -0.7, "r²SCAN": -0.54}, "0/−1": {"HSE06": 0.34, "HISS": 0.63, "TASK": 0.22, "r²SCAN": 0.14}}, "passivated": "No deep level was found."}, "agreement_of_the_functionals": {"spread_of_the_binding_energy_at_mid-gap": "0.16 eV, or 5% of HSE06's binding energy", "all_give_the_reaction_with_the_elements_one_sign": true, "all_give_one_effect_on_the_gap": true}, "bare_at_mid-gap_in_HSE06": [{"charge": "−1", "net_spin_moment_mu_B": 0, "atoms": [{"atom": "Ge5", "bonds_angstrom": {"Si4": 2.504, "Ge14": 2.541, "Ge13": 2.561}, "bond_angles_degrees": [90.0, 99.8, 100.4], "iao_charge": -0.24, "iao_charge_in_the_clean_stack": -0.03}], "largest_move_of_a_host_atom_angstrom": {"within 5 Å": 0.46, "beyond": 0.04}, "localised_orbitals": [{"eV": -0.07, "spin": "both", "filling": 1.0, "share_on_the_near_atoms": 0.71, "largest_shares": {"Ge5": 0.34, "Si4": 0.07, "Ge13": 0.07}}], "included_correction_for_periodic_images_eV": 0.04}], "passivated_in_HSE06": [{"charge": "0", "net_spin_moment_mu_B": 0, "atoms": [{"atom": "Ge5", "bonds_angstrom": {"H112": 1.525, "Si4": 2.437, "Ge14": 2.468, "Ge13": 2.481}, "bond_angles_degrees": [101.5, 108.4, 110.3, 111.3, 112.0, 113.3], "iao_charge": -0.03, "iao_charge_in_the_clean_stack": -0.03}, {"atom": "H112", "bonds_angstrom": {"Ge5": 1.525}, "iao_charge": -0.02, "iao_charge_in_the_clean_stack": -0.02}], "distances_across_the_defect_angstrom": {"Ge5–H112": 1.53}, "largest_move_of_a_host_atom_angstrom": {"within 5 Å": 0.0, "beyond": 0.0}, "included_correction_for_periodic_images_eV": 0.0, "near_atoms_angstrom": {"H112": [0.34, 0.28, -0.62], "Ge5": [-0.34, -0.28, 0.62], "Si4": [-1.99, -1.93, -0.08], "Ge14": [1.32, -1.26, 2.16], "Ge13": [-1.35, 1.49, 2.05], "O157": [1.58, 2.44, -0.11], "O191": [-2.05, -2.1, -1.71], "O161": [-0.29, 2.72, -2.02], "Si126": [0.98, 3.39, -1.29], "O207": [2.41, -2.88, -0.43], "O111": [-1.64, -3.37, 0.59], "O110": [-3.44, -1.55, 0.58], "Si8": [3.06, -2.3, 0.96], "O168": [-2.57, 2.94, -0.71], "Si6": [2.61, 3.05, 1.02], "Si138": [-1.85, 3.13, -2.14], "Ge23": [0.03, -2.85, 3.45], "Ge18": [-2.85, 0.16, 3.45], "O175": [3.85, 1.52, -2.23]}}], "hydrogen's_vibrations_in_r²SCAN": {"charge": "0", "stretches_with_only_that_bond's_atoms_moving_per_cm": [{"bond": "Ge5–H112", "length_angstrom": 1.524, "with_H": {"harmonic": 2139, "anharmonic_fundamental": 2074}, "with_D": {"harmonic": 1523, "anharmonic_fundamental": 1490}}], "harmonic_modes_of_its_H_with_all_other_atoms_held_per_cm": [539, 632, 2127], "their_zero_point_energy_eV": {"H": 0.204, "D": 0.145}}, "run_times": ["r²SCAN relaxation in our DFT code, 41 runs (211 to 213 atoms): 55 to 1,174 s each on 16 vCPUs (AMD EPYC, AMD EPYC 9755, Intel Xeon, Intel Xeon 6975P-C, Intel Xeon Platinum 8488C).", "search of the defect's forms with the learned potential PET-MAD, 4 runs (211 to 213 atoms): 130 to 252 s each on 16 vCPUs (AMD EPYC, Intel Xeon).", "r²SCAN single point with a search for lower states in our DFT code, 8 runs (211 to 213 atoms): 132 to 776 s each on 16 vCPUs (AMD EPYC, Intel Xeon).", "r²SCAN rough single points on the proposed forms in our DFT code, 10 runs (211 to 213 atoms): 22 to 217 s each on 16 vCPUs (AMD EPYC, AMD EPYC 9R45, Intel Xeon, Intel Xeon 6975P-C).", "HSE06 relaxation in our DFT code, 4 runs (212 to 213 atoms): 267 to 476 s each on 16 vCPUs (AMD EPYC, Intel Xeon).", "HSE06 single point with a search for lower states in our DFT code, 4 runs (211 to 212 atoms): 38 to 40 s each on one H200.", "HSE06 relaxation in our DFT code, 4 runs (211 to 212 atoms): 15 to 27 s each on one H200.", "HISS single point with a search for lower states in our DFT code, 3 runs (211 atoms): 54 to 59 s each on one H200.", "HISS single point with a search for lower states in our DFT code, 2 runs (212 atoms): 56 to 64 s each on one H100.", "TASK single point with a search for lower states in our DFT code, 4 runs (211 to 212 atoms): 133 to 445 s each on 16 vCPUs (AMD EPYC).", "relaxations with a learned potential, and not DFT, 7 runs (212 to 213 atoms): 3 to 12 s each on one shared H100.", "HSE06 single point with a search for lower states in our DFT code (212 atoms): 37 s on one H100.", "r²SCAN displacements of hydrogen in our DFT code (212 atoms): 592 s on 16 vCPUs (AMD EPYC).", "HSE06 relaxation in our DFT code, 3 runs (213 atoms): 522 to 604 s each on 32 vCPUs (Intel Xeon).", "HSE06 single point with a search for lower states in our DFT code, 3 runs (213 atoms): 597 to 762 s each on 32 vCPUs (AMD EPYC, Intel Xeon)."]}